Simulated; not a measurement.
{"material": "amorphous Y₀.₈Zr₀.₂O₀.₉₇N₀.₄₂ on GaN", "family": "amorphous insulators on GaN and silicon carbide", "design": {"channel": "GaN", "host": "Y", "guest": "Zr", "share": 0.2, "nitrogen": 0.3}, "what": "one periodic stack of amorphous Y₀.₈Zr₀.₂O₀.₉₇N₀.₄₂ and GaN(0001), with two interfaces", "formula": "Ga120Y36Zr9H18N142O48", "method": "Quenched from the melt with the learned potential PET-MAD, and partly relaxed in r²SCAN with the channel's inner planes held. The barriers use this stack's line-up, HSE06 edges for the channel, and dielectric-dependent PBE0 edges for the vibrating glass. The channel is two mirrored halves, whose backs are capped with hydrogen and face each other across a gap.", "check_against_measurements": {"summary": "Barriers for holes were compared with 18 photoemission values from three groups, mostly of simple oxides on GaN. A change of insulator within one group's values was 0.63 eV off, against 1.03 eV for predicting no change, but among the metal oxides alone it was hardly better than predicting no change. Barriers for electrons failed the same check (1.6 eV off, no better than no change), and oxynitrides, the interface's own dipole and the other properties are unchecked.", "properties": {"barrier for holes": {"bar": "missed, with an error in a change of 0.63 eV, where 0.5 was allowed and predicting no change gives 1.03", "least_change_taken_as_resolved": "0.65 eV"}}, "failed": {"barrier for electrons": "an error in a change of 1.63 eV, against a bar of 0.50 and 1.60 for predicting no change"}}, "known_limit": "Against 12 measured cases on GaN and SiC, ten of this method's conduction edges were within about 0.8 eV, as often high as low. MgO's was about 3 eV too low, and that of an oxide of Al and Ti 1.5 eV too high. So a change in the barrier for electrons between insulators was no better than predicting none.", "caveats": ["By our own rule, a cell is partly crystallised if its cations' strongest Bragg peak is over half a perfect crystal's. Glassy ones have 0.15 to 0.4 of it, and some lie between.", "The hybrid's gaps of these glasses can miss those of real films by about 2 eV either way. Silica's is 9.9 eV against a measured 8.9 (Afanas'ev and Stesmans, 2000), and MgO's barriers on GaN are 2.3 eV for holes and 0.1 for electrons, against a measured 1.2 and 2.8 (Supardan and colleagues, 2019)."], "quench_ps": 13.8, "partly_crystallised": false, "strongest_bragg_peak_of_the_cations": 0.355, "barriers_ev": {"electrons": 1.285, "holes": -0.661}, "r2scan_gap_at_one_k_point_ev": 1.239, "largest_force_left_ev_angstrom": 0.317, "structure_from_learned_potential": {"lattice_angstrom": [[9.567, 5.524, 0.0], [-9.567, 5.524, 0.0], [0.0, 0.0, 48.251]], "sites_fractional": [["Ga", 0.9734, 0.4748, 0.5779], ["Ga", 0.1653, 0.8236, 0.5824], ["Ga", 0.0032, 0.0035, 0.5878], ["Ga", 0.1667, 0.3332, 0.5841], ["Ga", 0.3255, 0.6603, 0.5808], ["Ga", 0.3542, 0.1699, 0.5824], ["Ga", 0.4976, 0.5011, 0.5804], ["Ga", 0.6654, 0.8363, 0.5741], ["Ga", 0.5152, 0.0074, 0.5828], ["Ga", 0.653, 0.3278, 0.5815], ["Ga", 0.8367, 0.6707, 0.5819], ["Ga", 0.8319, 0.1897, 0.5831], ["N", 0.1533, 0.6521, 0.5683], ["N", 0.3374, 0.9932, 0.5704], ["N", 0.1748, 0.1654, 0.5723], ["N", 0.331, 0.498, 0.5682], ["N", 0.4942, 0.8304, 0.5684], ["N", 0.4986, 0.3405, 0.5656], ["N", 0.6674, 0.6694, 0.5684], ["N", 0.8347, 0.0093, 0.5719], ["N", 0.666, 0.1725, 0.5659], ["N", 0.8202, 0.4993, 0.5674], ["N", 0.0035, 0.8396, 0.5697], ["N", 0.0051, 0.327, 0.5657], ["Ga", 0.1647, 0.6648, 0.5277], ["Ga", 0.3339, 0.9992, 0.5286], ["Ga", 0.1682, 0.1668, 0.5297], ["Ga", 0.3321, 0.4985, 0.5278], ["Ga", 0.4971, 0.8333, 0.527], ["Ga", 0.5, 0.3338, 0.5265], ["Ga", 0.6667, 0.6647, 0.5269], ["Ga", 0.8373, 0.0047, 0.5283], ["Ga", 0.667, 0.1677, 0.5268], ["Ga", 0.8308, 0.4997, 0.5271], ["Ga", 0.001, 0.8351, 0.5287], ["Ga", 0.0014, 0.3323, 0.5266], ["N", 0.0, 0.5, 0.5144], ["N", 0.1667, 0.8333, 0.5144], ["N", 0.0, 0.0, 0.5144], ["N", 0.1667, 0.3333, 0.5144], ["N", 0.3333, 0.6667, 0.5144], ["N", 0.3333, 0.1667, 0.5144], ["N", 0.5, 0.5, 0.5144], ["N", 0.6667, 0.8333, 0.5144], ["N", 0.5, 0.0, 0.5144], ["N", 0.6667, 0.3333, 0.5144], ["N", 0.8333, 0.6667, 0.5144], ["N", 0.8333, 0.1667, 0.5144], ["Ga", 0.0, 0.5, 0.4738], ["Ga", 0.1667, 0.8333, 0.4738], ["Ga", 0.0, 0.0, 0.4738], ["Ga", 0.1667, 0.3333, 0.4738], ["Ga", 0.3333, 0.6667, 0.4738], ["Ga", 0.3333, 0.1667, 0.4738], ["Ga", 0.5, 0.5, 0.4738], ["Ga", 0.6667, 0.8333, 0.4738], ["Ga", 0.5, 0.0, 0.4738], ["Ga", 0.6667, 0.3333, 0.4738], ["Ga", 0.8333, 0.6667, 0.4738], ["Ga", 0.8333, 0.1667, 0.4738], ["N", 0.1667, 0.6667, 0.4606], ["N", 0.3333, 1.0, 0.4606], ["N", 0.1667, 0.1667, 0.4606], ["N", 0.3333, 0.5, 0.4606], ["N", 0.5, 0.8333, 0.4606], ["N", 0.5, 0.3333, 0.4606], ["N", 0.6667, 0.6667, 0.4606], ["N", 0.8333, 1.0, 0.4606], ["N", 0.6667, 0.1667, 0.4606], ["N", 0.8333, 0.5, 0.4606], ["N", 0.0, 0.8333, 0.4606], ["N", 1.0, 0.3333, 0.4606], ["Ga", 0.1667, 0.6667, 0.42], ["Ga", 0.3333, 1.0, 0.42], ["Ga", 0.1667, 0.1667, 0.42], ["Ga", 0.3333, 0.5, 0.42], ["Ga", 0.5, 0.8333, 0.42], ["Ga", 0.5, 0.3333, 0.42], ["Ga", 0.6667, 0.6667, 0.42], ["Ga", 0.8333, 1.0, 0.42], ["Ga", 0.6667, 0.1667, 0.42], ["Ga", 0.8333, 0.5, 0.42], ["Ga", 0.0, 0.8333, 0.42], ["Ga", 1.0, 0.3333, 0.42], ["N", 0.0, 0.5, 0.4067], ["N", 0.1667, 0.8333, 0.4067], ["N", 0.0, 0.0, 0.4067], ["N", 0.1667, 0.3333, 0.4067], ["N", 0.3333, 0.6667, 0.4067], ["N", 0.3333, 0.1667, 0.4067], ["N", 0.5, 0.5, 0.4067], ["N", 0.6667, 0.8333, 0.4067], ["N", 0.5, 0.0, 0.4067], ["N", 0.6667, 0.3333, 0.4067], ["N", 0.8333, 0.6667, 0.4067], ["N", 0.8333, 0.1667, 0.4067], ["Ga", 0.0, 0.5, 0.3662], ["Ga", 0.1667, 0.8333, 0.3662], ["Ga", 0.0, 0.0, 0.3662], ["Ga", 0.1667, 0.3333, 0.3662], ["Ga", 0.3333, 0.6667, 0.3662], ["Ga", 0.3333, 0.1667, 0.3662], ["Ga", 0.5, 0.5, 0.3662], ["Ga", 0.6667, 0.8333, 0.3662], ["Ga", 0.5, 0.0, 0.3662], ["Ga", 0.6667, 0.3333, 0.3662], ["Ga", 0.8333, 0.6667, 0.3662], ["Ga", 0.8333, 0.1667, 0.3662], ["N", 0.1667, 0.6667, 0.3529], ["N", 0.3333, 1.0, 0.3529], ["N", 0.1667, 0.1667, 0.3529], ["N", 0.3333, 0.5, 0.3529], ["N", 0.5, 0.8333, 0.3529], ["N", 0.5, 0.3333, 0.3529], ["N", 0.6667, 0.6667, 0.3529], ["N", 0.8333, 1.0, 0.3529], ["N", 0.6667, 0.1667, 0.3529], ["N", 0.8333, 0.5, 0.3529], ["N", 0.0, 0.8333, 0.3529], ["N", 1.0, 0.3333, 0.3529], ["H", 0.3333, 1.0, 0.3318], ["H", 0.1667, 0.1667, 0.3318], ["H", 0.3333, 0.5, 0.3318], ["H", 0.5, 0.8333, 0.3318], ["H", 0.6667, 0.6667, 0.3318], ["H", 0.6667, 0.1667, 0.3318], ["H", 0.8333, 0.5, 0.3318], ["H", 0.0, 0.8333, 0.3318], ["H", 1.0, 0.3333, 0.3318], ["Ga", 0.0016, 0.5046, 0.0091], ["Ga", 0.1658, 0.8334, 0.9985], ["Ga", 0.0014, 0.994, 0.9956], ["Ga", 0.1371, 0.3204, 0.9968], ["Ga", 0.3327, 0.666, 0.9991], ["Ga", 0.3387, 0.1704, 0.9961], ["Ga", 0.4895, 0.497, 0.9997], ["Ga", 0.6729, 0.849, 0.0001], ["Ga", 0.4999, 0.9972, 0.0075], ["Ga", 0.6693, 0.338, 0.9953], ["Ga", 0.8301, 0.6708, 0.0076], ["Ga", 0.8486, 0.1776, 0.9993], ["N", 0.1687, 0.672, 0.014], ["N", 0.3321, 0.0008, 0.0124], ["N", 0.1671, 0.1664, 0.0099], ["N", 0.318, 0.4907, 0.0117], ["N", 0.5014, 0.832, 0.0152], ["N", 0.5031, 0.335, 0.0118], ["N", 0.6618, 0.6712, 0.0126], ["N", 0.8428, 0.0069, 0.0133], ["N", 0.6707, 0.1689, 0.0111], ["N", 0.8305, 0.5019, 0.0137], ["N", 0.002, 0.8329, 0.0141], ["N", 0.9973, 0.3399, 0.018], ["Ga", 0.1696, 0.6697, 0.0548], ["Ga", 0.3315, 0.0009, 0.0541], ["Ga", 0.1668, 0.1671, 0.0518], ["Ga", 0.3296, 0.4975, 0.0527], ["Ga", 0.5003, 0.8316, 0.0552], ["Ga", 0.4999, 0.3328, 0.0526], ["Ga", 0.6635, 0.6671, 0.0544], ["Ga", 0.8356, 0.0011, 0.0533], ["Ga", 0.67, 0.1692, 0.0536], ["Ga", 0.8311, 0.4984, 0.0554], ["Ga", 0.0023, 0.8361, 0.0545], ["Ga", 0.0008, 0.3322, 0.0566], ["N", 0.0, 0.5, 0.0671], ["N", 0.1667, 0.8333, 0.0671], ["N", 0.0, 0.0, 0.0671], ["N", 0.1667, 0.3333, 0.0671], ["N", 0.3333, 0.6667, 0.0671], ["N", 0.3333, 0.1667, 0.0671], ["N", 0.5, 0.5, 0.0671], ["N", 0.6667, 0.8333, 0.0671], ["N", 0.5, 0.0, 0.0671], ["N", 0.6667, 0.3333, 0.0671], ["N", 0.8333, 0.6667, 0.0671], ["N", 0.8333, 0.1667, 0.0671], ["Ga", 0.0, 0.5, 0.1077], ["Ga", 0.1667, 0.8333, 0.1077], ["Ga", 0.0, 0.0, 0.1077], ["Ga", 0.1667, 0.3333, 0.1077], ["Ga", 0.3333, 0.6667, 0.1077], ["Ga", 0.3333, 0.1667, 0.1077], ["Ga", 0.5, 0.5, 0.1077], ["Ga", 0.6667, 0.8333, 0.1077], ["Ga", 0.5, 0.0, 0.1077], ["Ga", 0.6667, 0.3333, 0.1077], ["Ga", 0.8333, 0.6667, 0.1077], ["Ga", 0.8333, 0.1667, 0.1077], ["N", 0.1667, 0.6667, 0.1209], ["N", 0.3333, 1.0, 0.1209], ["N", 0.1667, 0.1667, 0.1209], ["N", 0.3333, 0.5, 0.1209], ["N", 0.5, 0.8333, 0.1209], ["N", 0.5, 0.3333, 0.1209], ["N", 0.6667, 0.6667, 0.1209], ["N", 0.8333, 1.0, 0.1209], ["N", 0.6667, 0.1667, 0.1209], ["N", 0.8333, 0.5, 0.1209], ["N", 0.0, 0.8333, 0.1209], ["N", 1.0, 0.3333, 0.1209], ["Ga", 0.1667, 0.6667, 0.1615], ["Ga", 0.3333, 1.0, 0.1615], ["Ga", 0.1667, 0.1667, 0.1615], ["Ga", 0.3333, 0.5, 0.1615], ["Ga", 0.5, 0.8333, 0.1615], ["Ga", 0.5, 0.3333, 0.1615], ["Ga", 0.6667, 0.6667, 0.1615], ["Ga", 0.8333, 1.0, 0.1615], ["Ga", 0.6667, 0.1667, 0.1615], ["Ga", 0.8333, 0.5, 0.1615], ["Ga", 0.0, 0.8333, 0.1615], ["Ga", 1.0, 0.3333, 0.1615], ["N", 0.0, 0.5, 0.1747], ["N", 0.1667, 0.8333, 0.1747], ["N", 0.0, 0.0, 0.1747], ["N", 0.1667, 0.3333, 0.1747], ["N", 0.3333, 0.6667, 0.1747], ["N", 0.3333, 0.1667, 0.1747], ["N", 0.5, 0.5, 0.1747], ["N", 0.6667, 0.8333, 0.1747], ["N", 0.5, 0.0, 0.1747], ["N", 0.6667, 0.3333, 0.1747], ["N", 0.8333, 0.6667, 0.1747], ["N", 0.8333, 0.1667, 0.1747], ["Ga", 0.0, 0.5, 0.2153], ["Ga", 0.1667, 0.8333, 0.2153], ["Ga", 0.0, 0.0, 0.2153], ["Ga", 0.1667, 0.3333, 0.2153], ["Ga", 0.3333, 0.6667, 0.2153], ["Ga", 0.3333, 0.1667, 0.2153], ["Ga", 0.5, 0.5, 0.2153], ["Ga", 0.6667, 0.8333, 0.2153], ["Ga", 0.5, 0.0, 0.2153], ["Ga", 0.6667, 0.3333, 0.2153], ["Ga", 0.8333, 0.6667, 0.2153], ["Ga", 0.8333, 0.1667, 0.2153], ["N", 0.1667, 0.6667, 0.2286], ["N", 0.3333, 1.0, 0.2286], ["N", 0.1667, 0.1667, 0.2286], ["N", 0.3333, 0.5, 0.2286], ["N", 0.5, 0.8333, 0.2286], ["N", 0.5, 0.3333, 0.2286], ["N", 0.6667, 0.6667, 0.2286], ["N", 0.8333, 1.0, 0.2286], ["N", 0.6667, 0.1667, 0.2286], ["N", 0.8333, 0.5, 0.2286], ["N", 0.0, 0.8333, 0.2286], ["N", 1.0, 0.3333, 0.2286], ["H", 0.3333, 1.0, 0.2497], ["H", 0.1667, 0.1667, 0.2497], ["H", 0.3333, 0.5, 0.2497], ["H", 0.5, 0.8333, 0.2497], ["H", 0.6667, 0.6667, 0.2497], ["H", 0.6667, 0.1667, 0.2497], ["H", 0.8333, 0.5, 0.2497], ["H", 0.0, 0.8333, 0.2497], ["H", 1.0, 0.3333, 0.2497], ["N", 0.7608, 0.1112, 0.6716], ["Zr", 0.4525, 0.2943, 0.8682], ["Y", 0.9055, 0.7834, 0.7959], ["O", 0.5483, 0.2472, 0.9015], ["Y", 0.57, 0.4277, 0.931], ["O", 0.6935, 0.568, 0.7981], ["N", 0.598, 0.9932, 0.8522], ["Y", 0.7659, 0.4709, 0.8318], ["O", 0.497, 0.4948, 0.6194], ["O", 0.4363, 0.1665, 0.7771], ["Y", 0.0439, 0.5491, 0.8736], ["O", 0.1884, 0.5243, 0.6704], ["O", 0.7514, 0.1567, 0.9185], ["O", 0.9888, 0.611, 0.6656], ["Y", 0.3583, 0.5204, 0.8802], ["O", 0.9871, 0.4961, 0.8276], ["O", 0.3541, 0.4426, 0.7306], ["N", 0.228, 0.6803, 0.7369], ["O", 0.364, 0.647, 0.843], ["Y", 0.1822, 0.7168, 0.6933], ["Y", 0.5623, 0.9332, 0.7027], ["O", 0.9861, 0.6842, 0.7241], ["N", 0.0414, 0.5884, 0.9224], ["N", 0.7109, 0.6587, 0.9193], ["Y", 0.2144, 0.6714, 0.8115], ["O", 0.4397, 0.691, 0.7836], ["Y", 0.9168, 0.3104, 0.8017], ["O", 0.3699, 0.1585, 0.9583], ["O", 0.8811, 0.9524, 0.8637], ["Y", 0.7584, 0.9741, 0.6377], ["O", 0.0593, 0.1368, 0.9131], ["Zr", 0.4635, 0.3298, 0.643], ["O", 0.1926, 0.7698, 0.8535], ["N", 0.8803, 0.3816, 0.726], ["Y", 0.9029, 0.1941, 0.7094], ["N", 0.9893, 0.9468, 0.958], ["Y", 0.7612, 0.7185, 0.8746], ["O", 0.1326, 0.4103, 0.8776], ["O", 0.3067, 0.6416, 0.6187], ["Y", 0.5365, 0.7069, 0.9407], ["N", 0.5045, 0.2233, 0.6137], ["O", 0.494, 0.5157, 0.9623], ["N", 0.3574, 0.9363, 0.9123], ["Y", 0.078, 0.53, 0.634], ["O", 0.7111, 0.8116, 0.8128], ["Y", 0.2374, 0.1564, 0.7842], ["O", 0.3934, 0.7864, 0.6753], ["N", 0.5767, 0.2522, 0.843], ["Y", 0.6591, 0.2166, 0.7421], ["O", 0.5415, 0.7321, 0.7296], ["Y", 0.1803, 0.0417, 0.9289], ["Zr", 0.3123, 0.5663, 0.7538], ["Y", 0.4015, 0.8437, 0.8722], ["O", 0.7325, 0.0667, 0.7975], ["O", 0.4712, 0.5115, 0.6738], ["O", 0.1393, 0.8996, 0.6867], ["Y", 0.0995, 0.9079, 0.8547], ["O", 0.1762, 0.0236, 0.7463], ["N", 0.8727, 0.3518, 0.6119], ["Y", 0.6943, 0.2297, 0.6405], ["O", 0.8246, 0.432, 0.8762], ["O", 0.0322, 0.8562, 0.8997], ["Y", 0.5117, 0.5981, 0.8162], ["O", 0.151, 0.777, 0.6195], ["O", 0.3971, 0.3876, 0.7921], ["O", 0.358, 0.8955, 0.7984], ["N", 0.761, 0.691, 0.6937], ["N", 0.9812, 0.9997, 0.6279], ["Y", 0.8797, 0.0535, 0.9397], ["Y", 0.7013, 0.2069, 0.8749], ["O", 0.0351, 0.0985, 0.6979], ["Zr", 0.759, 0.9899, 0.8351], ["O", 0.149, 0.3444, 0.6222], ["O", 0.0887, 0.9861, 0.8109], ["O", 0.3859, 0.3653, 0.9035], ["Zr", 0.5536, 0.5641, 0.7139], ["O", 0.8417, 0.6794, 0.6199], ["Y", 0.2845, 0.8993, 0.7571], ["O", 0.6478, 0.3924, 0.6622], ["Y", 0.8178, 0.5142, 0.6991], ["O", 0.0599, 0.7121, 0.7819], ["Y", 0.1002, 0.1872, 0.6541], ["N", 0.6174, 0.4284, 0.7332], ["O", 0.6792, 0.8961, 0.9628], ["Y", 0.0598, 0.1878, 0.8714], ["N", 0.3544, 0.7073, 0.9624], ["Y", 0.5471, 0.0991, 0.8099], ["O", 0.8488, 0.852, 0.7582], ["N", 0.9755, 0.2501, 0.9672], ["Y", 0.2871, 0.0989, 0.7054], ["Y", 0.5296, 0.1116, 0.9355], ["O", 0.404, 0.7011, 0.9047], ["O", 0.896, 0.2008, 0.8437], ["Y", 0.0294, 0.824, 0.6451], ["Y", 0.8942, 0.369, 0.9377], ["O", 0.8996, 0.7087, 0.8429], ["Zr", 0.0217, 0.5574, 0.7521], ["N", 0.4368, 0.0279, 0.7203], ["N", 0.7251, 0.3277, 0.7876], ["Zr", 0.5766, 0.3938, 0.775], ["O", 0.2947, 0.1934, 0.6635], ["N", 0.5513, 0.5132, 0.8573], ["O", 0.1534, 0.8245, 0.9604], ["N", 0.7256, 0.0558, 0.7354], ["Y", 0.6708, 0.8784, 0.7664], ["Y", 0.9495, 0.8663, 0.718], ["Zr", 0.3881, 0.6296, 0.6544], ["O", 0.6307, 0.0356, 0.6144], ["O", 0.6023, 0.7687, 0.6452], ["O", 0.2398, 0.1517, 0.8609], ["Y", 0.685, 0.6318, 0.6504], ["Y", 0.9326, 0.7274, 0.9348], ["N", 0.7028, 0.3537, 0.9571], ["Zr", 0.2457, 0.7448, 0.9341], ["N", 0.1208, 0.4671, 0.7769]]}, "structure_after_r2scan": {"lattice_angstrom": [[9.567, 5.524, 0.0], [-9.567, 5.524, 0.0], [0.0, 0.0, 48.251]], "sites_fractional": [["Ga", 0.9724, 0.4711, 0.5782], ["Ga", 0.1636, 0.8218, 0.5825], ["Ga", 0.0019, 0.0018, 0.5878], ["Ga", 0.1678, 0.3308, 0.5839], ["Ga", 0.324, 0.6583, 0.581], ["Ga", 0.354, 0.1678, 0.5826], ["Ga", 0.4968, 0.4988, 0.5806], ["Ga", 0.6642, 0.8349, 0.5754], ["Ga", 0.5156, 0.0066, 0.583], ["Ga", 0.6512, 0.3254, 0.5817], ["Ga", 0.8361, 0.6691, 0.5821], ["Ga", 0.83, 0.1854, 0.5838], ["N", 0.1521, 0.6502, 0.5684], ["N", 0.3368, 0.9911, 0.5703], ["N", 0.1748, 0.1631, 0.5719], ["N", 0.3313, 0.4973, 0.5681], ["N", 0.4932, 0.8288, 0.5686], ["N", 0.4976, 0.3386, 0.5655], ["N", 0.6668, 0.6682, 0.5686], ["N", 0.8341, 0.0069, 0.5713], ["N", 0.6659, 0.1716, 0.5659], ["N", 0.8199, 0.4972, 0.5676], ["N", 0.0025, 0.8375, 0.5695], ["N", 0.0047, 0.3241, 0.5659], ["Ga", 0.1643, 0.6645, 0.528], ["Ga", 0.3339, 0.9989, 0.5289], ["Ga", 0.1682, 0.1663, 0.53], ["Ga", 0.3321, 0.4984, 0.528], ["Ga", 0.4973, 0.8331, 0.5274], ["Ga", 0.4999, 0.3337, 0.5266], ["Ga", 0.6667, 0.665, 0.5274], ["Ga", 0.837, 0.0044, 0.5288], ["Ga", 0.6672, 0.1677, 0.527], ["Ga", 0.8306, 0.4995, 0.5275], ["Ga", 0.0009, 0.8352, 0.529], ["Ga", 0.0014, 0.3317, 0.5269], ["N", 0.0, 0.5, 0.5144], ["N", 0.1667, 0.8333, 0.5144], ["N", 0.0, 0.0, 0.5144], ["N", 0.1667, 0.3333, 0.5144], ["N", 0.3333, 0.6667, 0.5144], ["N", 0.3333, 0.1667, 0.5144], ["N", 0.5, 0.5, 0.5144], ["N", 0.6667, 0.8333, 0.5144], ["N", 0.5, 0.0, 0.5144], ["N", 0.6667, 0.3333, 0.5144], ["N", 0.8333, 0.6667, 0.5144], ["N", 0.8333, 0.1667, 0.5144], ["Ga", 0.0, 0.5, 0.4738], ["Ga", 0.1667, 0.8333, 0.4738], ["Ga", 0.0, 0.0, 0.4738], ["Ga", 0.1667, 0.3333, 0.4738], ["Ga", 0.3333, 0.6667, 0.4738], ["Ga", 0.3333, 0.1667, 0.4738], ["Ga", 0.5, 0.5, 0.4738], ["Ga", 0.6667, 0.8333, 0.4738], ["Ga", 0.5, 0.0, 0.4738], ["Ga", 0.6667, 0.3333, 0.4738], ["Ga", 0.8333, 0.6667, 0.4738], ["Ga", 0.8333, 0.1667, 0.4738], ["N", 0.1667, 0.6667, 0.4606], ["N", 0.3333, 1.0, 0.4606], ["N", 0.1667, 0.1667, 0.4606], ["N", 0.3333, 0.5, 0.4606], ["N", 0.5, 0.8333, 0.4606], ["N", 0.5, 0.3333, 0.4606], ["N", 0.6667, 0.6667, 0.4606], ["N", 0.8333, 1.0, 0.4606], ["N", 0.6667, 0.1667, 0.4606], ["N", 0.8333, 0.5, 0.4606], ["N", 0.0, 0.8333, 0.4606], ["N", 1.0, 0.3333, 0.4606], ["Ga", 0.1667, 0.6667, 0.42], ["Ga", 0.3333, 1.0, 0.42], ["Ga", 0.1667, 0.1667, 0.42], ["Ga", 0.3333, 0.5, 0.42], ["Ga", 0.5, 0.8333, 0.42], ["Ga", 0.5, 0.3333, 0.42], ["Ga", 0.6667, 0.6667, 0.42], ["Ga", 0.8333, 1.0, 0.42], ["Ga", 0.6667, 0.1667, 0.42], ["Ga", 0.8333, 0.5, 0.42], ["Ga", 0.0, 0.8333, 0.42], ["Ga", 1.0, 0.3333, 0.42], ["N", 0.0, 0.5, 0.4067], ["N", 0.1667, 0.8333, 0.4067], ["N", 0.0, 0.0, 0.4067], ["N", 0.1667, 0.3333, 0.4067], ["N", 0.3333, 0.6667, 0.4067], ["N", 0.3333, 0.1667, 0.4067], ["N", 0.5, 0.5, 0.4067], ["N", 0.6667, 0.8333, 0.4067], ["N", 0.5, 0.0, 0.4067], ["N", 0.6667, 0.3333, 0.4067], ["N", 0.8333, 0.6667, 0.4067], ["N", 0.8333, 0.1667, 0.4067], ["Ga", 0.0, 0.5, 0.3662], ["Ga", 0.1667, 0.8333, 0.3662], ["Ga", 0.0, 0.0, 0.3662], ["Ga", 0.1667, 0.3333, 0.3662], ["Ga", 0.3333, 0.6667, 0.3662], ["Ga", 0.3333, 0.1667, 0.3662], ["Ga", 0.5, 0.5, 0.3662], ["Ga", 0.6667, 0.8333, 0.3662], ["Ga", 0.5, 0.0, 0.3662], ["Ga", 0.6667, 0.3333, 0.3662], ["Ga", 0.8333, 0.6667, 0.3662], ["Ga", 0.8333, 0.1667, 0.3662], ["N", 0.1667, 0.6667, 0.3529], ["N", 0.3333, 1.0, 0.3529], ["N", 0.1667, 0.1667, 0.3529], ["N", 0.3333, 0.5, 0.3529], ["N", 0.5, 0.8333, 0.3529], ["N", 0.5, 0.3333, 0.3529], ["N", 0.6667, 0.6667, 0.3529], ["N", 0.8333, 1.0, 0.3529], ["N", 0.6667, 0.1667, 0.3529], ["N", 0.8333, 0.5, 0.3529], ["N", 0.0, 0.8333, 0.3529], ["N", 1.0, 0.3333, 0.3529], ["H", 0.3333, 1.0, 0.3318], ["H", 0.1667, 0.1667, 0.3318], ["H", 0.3333, 0.5, 0.3318], ["H", 0.5, 0.8333, 0.3318], ["H", 0.6667, 0.6667, 0.3318], ["H", 0.6667, 0.1667, 0.3318], ["H", 0.8333, 0.5, 0.3318], ["H", 0.0, 0.8333, 0.3318], ["H", 1.0, 0.3333, 0.3318], ["Ga", 0.0023, 0.5022, 0.0066], ["Ga", 0.1671, 0.8341, 0.0003], ["Ga", 0.0051, 0.9974, 0.995], ["Ga", 0.1389, 0.323, 0.9962], ["Ga", 0.3328, 0.6604, 0.9969], ["Ga", 0.3404, 0.17, 0.9961], ["Ga", 0.4929, 0.4967, 0.9985], ["Ga", 0.674, 0.8488, 0.9999], ["Ga", 0.5018, 0.9985, 0.0078], ["Ga", 0.6705, 0.3376, 0.9943], ["Ga", 0.8313, 0.6704, 0.0067], ["Ga", 0.8509, 0.1812, 0.9991], ["N", 0.1704, 0.6694, 0.0136], ["N", 0.3343, 0.0019, 0.0133], ["N", 0.1699, 0.1687, 0.01], ["N", 0.3221, 0.4893, 0.0115], ["N", 0.4994, 0.83, 0.0141], ["N", 0.5054, 0.3353, 0.0116], ["N", 0.6636, 0.6716, 0.0126], ["N", 0.8435, 0.0083, 0.013], ["N", 0.6721, 0.1695, 0.0113], ["N", 0.8325, 0.5021, 0.0132], ["N", 0.0017, 0.834, 0.014], ["N", 0.0, 0.3409, 0.0182], ["Ga", 0.1692, 0.6681, 0.0541], ["Ga", 0.3318, 0.0013, 0.0542], ["Ga", 0.1672, 0.1678, 0.0514], ["Ga", 0.3299, 0.497, 0.0521], ["Ga", 0.4996, 0.8306, 0.0544], ["Ga", 0.5002, 0.3332, 0.0522], ["Ga", 0.6637, 0.667, 0.0539], ["Ga", 0.8361, 0.0016, 0.0529], ["Ga", 0.6705, 0.1698, 0.0533], ["Ga", 0.8318, 0.4985, 0.0546], ["Ga", 0.0015, 0.836, 0.0543], ["Ga", 0.0011, 0.3329, 0.0564], ["N", 0.0, 0.5, 0.0671], ["N", 0.1667, 0.8333, 0.0671], ["N", 0.0, 0.0, 0.0671], ["N", 0.1667, 0.3333, 0.0671], ["N", 0.3333, 0.6667, 0.0671], ["N", 0.3333, 0.1667, 0.0671], ["N", 0.5, 0.5, 0.0671], ["N", 0.6667, 0.8333, 0.0671], ["N", 0.5, 0.0, 0.0671], ["N", 0.6667, 0.3333, 0.0671], ["N", 0.8333, 0.6667, 0.0671], ["N", 0.8333, 0.1667, 0.0671], ["Ga", 0.0, 0.5, 0.1077], ["Ga", 0.1667, 0.8333, 0.1077], ["Ga", 0.0, 0.0, 0.1077], ["Ga", 0.1667, 0.3333, 0.1077], ["Ga", 0.3333, 0.6667, 0.1077], ["Ga", 0.3333, 0.1667, 0.1077], ["Ga", 0.5, 0.5, 0.1077], ["Ga", 0.6667, 0.8333, 0.1077], ["Ga", 0.5, 0.0, 0.1077], ["Ga", 0.6667, 0.3333, 0.1077], ["Ga", 0.8333, 0.6667, 0.1077], ["Ga", 0.8333, 0.1667, 0.1077], ["N", 0.1667, 0.6667, 0.1209], ["N", 0.3333, 1.0, 0.1209], ["N", 0.1667, 0.1667, 0.1209], ["N", 0.3333, 0.5, 0.1209], ["N", 0.5, 0.8333, 0.1209], ["N", 0.5, 0.3333, 0.1209], ["N", 0.6667, 0.6667, 0.1209], ["N", 0.8333, 1.0, 0.1209], ["N", 0.6667, 0.1667, 0.1209], ["N", 0.8333, 0.5, 0.1209], ["N", 0.0, 0.8333, 0.1209], ["N", 1.0, 0.3333, 0.1209], ["Ga", 0.1667, 0.6667, 0.1615], ["Ga", 0.3333, 1.0, 0.1615], ["Ga", 0.1667, 0.1667, 0.1615], ["Ga", 0.3333, 0.5, 0.1615], ["Ga", 0.5, 0.8333, 0.1615], ["Ga", 0.5, 0.3333, 0.1615], ["Ga", 0.6667, 0.6667, 0.1615], ["Ga", 0.8333, 1.0, 0.1615], ["Ga", 0.6667, 0.1667, 0.1615], ["Ga", 0.8333, 0.5, 0.1615], ["Ga", 0.0, 0.8333, 0.1615], ["Ga", 1.0, 0.3333, 0.1615], ["N", 0.0, 0.5, 0.1747], ["N", 0.1667, 0.8333, 0.1747], ["N", 0.0, 0.0, 0.1747], ["N", 0.1667, 0.3333, 0.1747], ["N", 0.3333, 0.6667, 0.1747], ["N", 0.3333, 0.1667, 0.1747], ["N", 0.5, 0.5, 0.1747], ["N", 0.6667, 0.8333, 0.1747], ["N", 0.5, 0.0, 0.1747], ["N", 0.6667, 0.3333, 0.1747], ["N", 0.8333, 0.6667, 0.1747], ["N", 0.8333, 0.1667, 0.1747], ["Ga", 0.0, 0.5, 0.2153], ["Ga", 0.1667, 0.8333, 0.2153], ["Ga", 0.0, 0.0, 0.2153], ["Ga", 0.1667, 0.3333, 0.2153], ["Ga", 0.3333, 0.6667, 0.2153], ["Ga", 0.3333, 0.1667, 0.2153], ["Ga", 0.5, 0.5, 0.2153], ["Ga", 0.6667, 0.8333, 0.2153], ["Ga", 0.5, 0.0, 0.2153], ["Ga", 0.6667, 0.3333, 0.2153], ["Ga", 0.8333, 0.6667, 0.2153], ["Ga", 0.8333, 0.1667, 0.2153], ["N", 0.1667, 0.6667, 0.2286], ["N", 0.3333, 1.0, 0.2286], ["N", 0.1667, 0.1667, 0.2286], ["N", 0.3333, 0.5, 0.2286], ["N", 0.5, 0.8333, 0.2286], ["N", 0.5, 0.3333, 0.2286], ["N", 0.6667, 0.6667, 0.2286], ["N", 0.8333, 1.0, 0.2286], ["N", 0.6667, 0.1667, 0.2286], ["N", 0.8333, 0.5, 0.2286], ["N", 0.0, 0.8333, 0.2286], ["N", 1.0, 0.3333, 0.2286], ["H", 0.3333, 1.0, 0.2497], ["H", 0.1667, 0.1667, 0.2497], ["H", 0.3333, 0.5, 0.2497], ["H", 0.5, 0.8333, 0.2497], ["H", 0.6667, 0.6667, 0.2497], ["H", 0.6667, 0.1667, 0.2497], ["H", 0.8333, 0.5, 0.2497], ["H", 0.0, 0.8333, 0.2497], ["H", 1.0, 0.3333, 0.2497], ["N", 0.7471, 0.1014, 0.6718], ["Zr", 0.4411, 0.2693, 0.8684], ["Y", 0.8927, 0.7657, 0.7961], ["O", 0.5326, 0.2203, 0.9021], ["Y", 0.5823, 0.4243, 0.93], ["O", 0.6839, 0.549, 0.7996], ["N", 0.592, 0.9773, 0.85], ["Y", 0.748, 0.4591, 0.8345], ["O", 0.4941, 0.4849, 0.619], ["O", 0.421, 0.1483, 0.7782], ["Y", 0.0384, 0.5451, 0.8736], ["O", 0.181, 0.5144, 0.6697], ["O", 0.7446, 0.1448, 0.9196], ["O", 0.9839, 0.6076, 0.6657], ["Y", 0.3553, 0.4966, 0.8805], ["O", 0.9652, 0.4851, 0.8288], ["O", 0.3464, 0.4347, 0.7296], ["N", 0.2214, 0.6679, 0.7372], ["O", 0.3488, 0.6204, 0.8423], ["Y", 0.1773, 0.7078, 0.6937], ["Y", 0.553, 0.923, 0.7032], ["O", 0.982, 0.6755, 0.7243], ["N", 0.0459, 0.6033, 0.9205], ["N", 0.7287, 0.6586, 0.9192], ["Y", 0.2018, 0.6613, 0.8121], ["O", 0.4441, 0.6771, 0.7824], ["Y", 0.9052, 0.3027, 0.8021], ["O", 0.3745, 0.1564, 0.9588], ["O", 0.8801, 0.9467, 0.8638], ["Y", 0.7545, 0.9659, 0.6392], ["O", 0.0432, 0.1552, 0.9118], ["Zr", 0.4587, 0.321, 0.6434], ["O", 0.191, 0.7651, 0.8537], ["N", 0.875, 0.3719, 0.7258], ["Y", 0.8932, 0.1826, 0.7093], ["N", 0.0061, 0.9702, 0.9571], ["Y", 0.7176, 0.7076, 0.8753], ["O", 0.1304, 0.4106, 0.8784], ["O", 0.3012, 0.6377, 0.6186], ["Y", 0.548, 0.7084, 0.9386], ["N", 0.5044, 0.2179, 0.6133], ["O", 0.511, 0.5159, 0.9613], ["N", 0.4026, 0.8948, 0.9144], ["Y", 0.0735, 0.5327, 0.6344], ["O", 0.7023, 0.7913, 0.8147], ["Y", 0.2257, 0.142, 0.785], ["O", 0.3878, 0.7742, 0.6753], ["N", 0.5721, 0.2358, 0.8441], ["Y", 0.6528, 0.2051, 0.7422], ["O", 0.5378, 0.7255, 0.7285], ["Y", 0.1977, 0.1057, 0.9267], ["Zr", 0.3041, 0.5527, 0.7543], ["Y", 0.4081, 0.8167, 0.8707], ["O", 0.7309, 0.0538, 0.7969], ["O", 0.4665, 0.5007, 0.6732], ["O", 0.1339, 0.8903, 0.6873], ["Y", 0.0835, 0.8962, 0.8561], ["O", 0.1665, 0.0141, 0.7463], ["N", 0.8748, 0.3487, 0.6119], ["Y", 0.6937, 0.2254, 0.6408], ["O", 0.829, 0.3974, 0.8856], ["O", 0.0943, 0.9121, 0.9022], ["Y", 0.4981, 0.5792, 0.8158], ["O", 0.1457, 0.7758, 0.6195], ["O", 0.386, 0.3727, 0.7917], ["O", 0.3547, 0.8775, 0.7975], ["N", 0.7558, 0.6835, 0.6931], ["N", 0.9787, 0.9976, 0.6276], ["Y", 0.8763, 0.0607, 0.9405], ["Y", 0.6907, 0.1803, 0.8758], ["O", 0.022, 0.0845, 0.6969], ["Zr", 0.7568, 0.9778, 0.8338], ["O", 0.1602, 0.3382, 0.6218], ["O", 0.0724, 0.969, 0.8114], ["O", 0.3689, 0.3339, 0.9065], ["Zr", 0.5482, 0.5563, 0.7139], ["O", 0.84, 0.6753, 0.6199], ["Y", 0.2752, 0.8894, 0.7576], ["O", 0.6445, 0.3841, 0.6618], ["Y", 0.8128, 0.5064, 0.7], ["O", 0.0502, 0.6994, 0.7825], ["Y", 0.0994, 0.185, 0.6545], ["N", 0.6123, 0.4235, 0.7339], ["O", 0.6773, 0.8938, 0.9631], ["Y", 0.0492, 0.1859, 0.8694], ["N", 0.3417, 0.6646, 0.959], ["Y", 0.5411, 0.0845, 0.8097], ["O", 0.8382, 0.8336, 0.7588], ["N", 0.9761, 0.2597, 0.9671], ["Y", 0.2803, 0.0886, 0.7059], ["Y", 0.5314, 0.0962, 0.9361], ["O", 0.5113, 0.7047, 0.8927], ["O", 0.8859, 0.1919, 0.8434], ["Y", 0.0256, 0.8219, 0.646], ["Y", 0.89, 0.3746, 0.9316], ["O", 0.8814, 0.6888, 0.8497], ["Zr", 0.0161, 0.546, 0.7521], ["N", 0.428, 0.0173, 0.721], ["N", 0.7109, 0.308, 0.7875], ["Zr", 0.5675, 0.3776, 0.7755], ["O", 0.2896, 0.1822, 0.6634], ["N", 0.5389, 0.4828, 0.8581], ["O", 0.1576, 0.8223, 0.963], ["N", 0.719, 0.045, 0.7352], ["Y", 0.6624, 0.8652, 0.7659], ["Y", 0.9425, 0.8563, 0.7184], ["Zr", 0.3821, 0.6189, 0.654], ["O", 0.6397, 0.0349, 0.6133], ["O", 0.5956, 0.7569, 0.6426], ["O", 0.2296, 0.1492, 0.8595], ["Y", 0.6804, 0.6217, 0.6502], ["Y", 0.9591, 0.7633, 0.932], ["N", 0.7065, 0.3487, 0.9565], ["Zr", 0.2411, 0.7421, 0.937], ["N", 0.113, 0.4585, 0.7781]]}, "definitions": "The barrier for holes is the channel's valence edge less the insulator's, and that for electrons is the insulator's conduction edge less the channel's. By our own rule, the glass's valence edge passes over one filled level for every 20 anions, which in oxides usually puts it 0.2 to 0.7 eV under the highest, and with nitrogen can put it further. Its conduction edge passes over up to as many empty levels that are spread over fewer than ten atoms.", "run_times": ["r²SCAN and HSE06 on the channel's crystal (4 atoms): 11 s on 16 vCPUs (Intel Xeon).", "melt, quench and vibrations of the glass with PET-MAD, 6 runs (98 atoms): 1,436 to 1,898 s each on 4 vCPUs (AMD EPYC).", "r²SCAN relaxation of the glass in the DFT code, 6 runs (98 atoms): 156 to 462 s each on 16 vCPUs (AMD EPYC, Intel Xeon).", "levels of the glass in the DFT code, once with HSE06 and twice with dielectric-dependent PBE0, 6 runs (98 atoms): 207 to 1,014 s each on 16 vCPUs (AMD EPYC).", "melt and quench of the insulator on the channel with PET-MAD, 10 runs (283 atoms): 673 to 2,018 s each on 16 vCPUs (AMD EPYC, Intel Xeon).", "r²SCAN relaxation of the stack in the DFT code, 10 runs (373 atoms): 338 to 889 s each on 16 vCPUs (AMD EPYC, Intel Xeon)."]}